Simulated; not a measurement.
{"formula": "LaSi", "space_group": "Pnma", "property": "relaxed structure and ground state", "method": {"name": "r²SCAN+D3", "program": "dft", "in_general": "The crystal is relaxed with density functional theory in a plane-wave PAW code, using r²SCAN+D3, with spin. That is r²SCAN, a meta-GGA functional, with the D3(BJ) correction for dispersion forces. DFT starts from a learned potential's guess (PET-MAD or PET-OMat) where that lies near the starting structure, and from the starting structure too where the guess goes far. A few collinear magnetic orders are tried wherever a moment survives, and the relaxation keeps the starting symmetry unless such an order lowers it. All this is at 0 K, for perfectly ordered crystals, without zero-point energy, spin–orbit coupling or a Hubbard U. D3 adds an attraction between pairs of atoms, whose strength goes by their elements and their numbers of neighbours. It is used with Becke–Johnson damping and without its three-body term. D4 has one, but its pair terms differ too, since they depend on charges and have other fitted numbers. In the binding between layers, chains or molecules, that difference outweighed the triples in about half of 38 crystals that we compared. For some elements the pairs' strength can change abruptly with the number of neighbours, which put steps of up to 75 meV per atom in the energies of their measured crystals as we scaled the cells. Such steps turned up with Cr, Mn, Fe, Co, Ni, Ge, Mo, Tc, Ru, Pd, In, Sn, W, Re, Tl and Pb, though seldom with some of them."}, "structure": {"cell": {"a": 8.422, "b": 4.001, "c": 6.045}, "sites": [["La", "4c", 0.1797, 0.25, 0.1132], ["Si", "4c", 0.0317, 0.25, 0.614]], "relaxed_in": "r²SCAN+D3", "starting_structure": "a measured one from the Crystallography Open Database", "before_relaxation": {"space_group": "Pnma", "cell": {"a": 8.38, "b": 3.99, "c": 6.02}, "sites": [["La", "4c", 0.1801, 0.25, 0.1136], ["Si", "4c", 0.0303, 0.25, 0.6087]]}}, "values": {"volume_Å3_per_atom": 25.46, "density_g_per_cm3": 5.45, "formation_energy_eV_per_atom": -0.818, "band_gap_eV": 0.0, "magnetic_order": "ferromagnetic", "net_spin_moment_μB_per_formula_unit": 0.44, "largest_atomic_spin_moment_μB": 0.15}, "measured": ["Measured at an unlisted temperature: a = 8.380 Å, b = 3.990 Å and c = 6.020 Å (Raman and Steinfink, Acta Crystallographica 22, 688, 1967; COD 2310388). The relaxed volume is 1.2% larger. In the measured cell, the relaxed fractional coordinates put every atom within 0.04 Å of its measured place."], "notes_on_the_results": {"notes": ["Relaxed LaSi: space group Pnma, 8 atoms in the primitive cell, 25.46 Å³ per atom, 5.45 g/cm³", "Neighbours: La has 7 Si (2 at 3.14, 2 at 3.15 and 3 at 3.27 Å) and 8 La (4 at 3.81, 2 at 3.88 and 2 at 4.00 Å). Si has 2 Si at 2.49 Å (107° apart) and 7 La (2 at 3.14, 2 at 3.15 and 3 at 3.27 Å).", "Formation energy: −0.818 eV per atom, from double hcp La (space group P6_3/mmc) and Si (space group Fd-3m).", "Magnetism: undecided, since a rougher run with opposed spins, which are slight within the atomic spheres, ended near or below parallel spins and wasn't followed up. The results here are for the lowest of the other states, which is ferromagnetic, with a net moment of 0.44 μB per formula unit (μ₀M = 0.100 T). The moments within atomic spheres, whose radii are about 0.4 of each atom's shortest bond and so grow with it, are La 0.15 μB. DFT often gives a metal weak moments that the real one lacks, so these may not be real.", "This is the lowest state, but for one that is told of below, found from 15 collinear starts. On the structure relaxed from parallel spins, rougher runs with fewer k-points give the states these energies in meV per La: parallel, 0; no moments, +10.2. With each relaxed and with the full k-points, the best other state lies 8.8 meV per La higher. One rougher run, whose opposed spins are slight within the atomic spheres, ended 6.4 meV per La below parallel spins, and isn't counted among the other states. So their lead may be smaller, and none is counted.", "Band gap (r²SCAN+D3): none, so it is a metal. The density of states at the Fermi level, averaged over about 0.1 eV, is 0.72 per eV per atom. Its spin polarisation is 30%, in favour of the minority spin."]}, "run_times": {"this_calculation": ["r²SCAN+D3 single point, 11 runs (8 atoms): from 10 s (144 k-points, light settings) to 52 s (144 k-points, spin-polarised, light settings) on 4 vCPUs (Intel Xeon), summing to 5.1 min.", "r²SCAN+D3 single point, 9 runs (spin-polarised): from 9 s (16 atoms, 72 k-points, light settings) to 66 s (32 atoms, 48 k-points, light settings) on 16 vCPUs (Intel Xeon), summing to 3.9 min.", "r²SCAN+D3 relaxation, 2 runs (8 atoms, 200 k-points, 5 steps): 10 s and 25 s (spin-polarised) on 16 vCPUs (Intel Xeon).", "r²SCAN+D3 single point (16 atoms, 96 k-points, spin-polarised, light settings): 1.8 min on 16 vCPUs (Intel Xeon).", "r²SCAN+D3 single point with band energies (8 atoms, 420 k-points, bands at 209 k-points, spin-polarised): 28 s on 16 vCPUs (Intel Xeon).", "s-dftd3, D3 dispersion energies at several volumes (8 atoms): 1 s on 4 vCPUs (AMD EPYC).", "Together these used 2.2 vCPU-hours."]}}